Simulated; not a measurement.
{"formula": "Ba6Bi2AsN", "space_group": "P2_1/c", "property": "orbital make-up of the electronic states", "method": {"name": "r²SCAN+rVV10, with Löwdin's projections of the states", "program": "our DFT code", "known_error": "In our tests on 61 crystals, our DFT code and VASP agreed within 0.05 eV on a centre and 1 point on a share nine times in ten, but another choice of orbitals often changes a share by 10 to 60% of itself, and typically moves a centre by 0.1 eV, or by 0.3 for an early metal's d and 0.7 for a metal's p."}, "notes": ["Our DFT code projects the states on free atoms' orbitals, made orthogonal by Löwdin's method, and our own script averages over energy, so counts and shares are approximate.", "A shell's centre is the mean energy of the middle 80% of its filled states, over all its element's atoms, and its marks are the means around their 10% and 90% points. Its count includes its share of the bonds, so a formally empty shell has one too.", "What a shell has below the lowest energy that is counted, as in the 2s bands of N, O and F, is left out, so its count can be short.", "Energies are from the valence-band top, and states are counted down to −12 eV, or −17 for Ba 5p, Bi 6s and As 4s. A shell may have gaps between its marks, so its centre is a mean and needn't be a level. Weight in a distant band can pull a mark far out, and the centre too.", "The shares of the highest filled and the lowest empty state are means over any states that are degenerate with them. Those within 0.3 eV can differ, since a flatter band nearby can outweigh that state.", "The rest of the states lies in shells that aren't named, such as most elements' outer s, or in no orbital, as between the atoms. At the lowest empty state it is so large that the named shells are a poor description. Most metals' empty p shells aren't projected on, so their neighbours' counts and shares take in part of that weight.", "The empty d shell of Ba is projected on for the shares, and not for the counts.", "The d shell of Ba is wide enough to take in part of the neighbours' states, so its weight in the filled states can be too high.", "These states are calculated without spin–orbit coupling, which would split Ba 5p and Bi 6p."], "caution": "The crystal's structure or ground state is in some doubt; see the notes after the results.", "values": {"filled_shells": {"Ba 5p": {"electrons_per_atom": 6.0, "centre_eV": -13.45, "lower_mark_eV": -13.9, "upper_mark_eV": -12.9}, "Bi 6s": {"electrons_per_atom": 1.8, "centre_eV": -9.65, "lower_mark_eV": -10.0, "upper_mark_eV": -9.6}, "Bi 6p": {"electrons_per_atom": 4.8, "centre_eV": -1.15, "lower_mark_eV": -1.8, "upper_mark_eV": -0.7}, "As 4s": {"electrons_per_atom": 1.8, "centre_eV": -8.72, "lower_mark_eV": -10.6, "upper_mark_eV": -8.7}, "As 4p": {"electrons_per_atom": 4.9, "centre_eV": -0.84, "lower_mark_eV": -1.8, "upper_mark_eV": -0.2}, "N 2p": {"electrons_per_atom": 4.8, "centre_eV": -0.95, "lower_mark_eV": -1.7, "upper_mark_eV": -0.3}}, "shares_within_0.3_eV_of_the_valence_band_top_percent": {"As 4p": 40, "N 2p": 31, "Ba 5d": 17, "Bi 6p": 6, "the rest": 7}, "shares_within_0.3_eV_of_the_conduction_band_bottom_percent": {"Ba 5d": 79, "Bi 6s": 3, "Bi 6p": 2, "the rest": 15}, "shares_of_the_highest_filled_state_percent": {"N 2p": 43, "As 4p": 42, "Ba 5d": 5, "Bi 6p": 1, "the rest": 9}, "shares_of_the_lowest_empty_state_percent": {"Ba 5d": 25, "Bi 6s": 16, "Bi 6p": 3, "As 4s": 2, "the rest": 54}}, "structure": {"cell": {"a": 8.05, "b": 8.342, "c": 14.088, "beta": 124.58}, "sites": [["Ba", "4e", 0.188, 0.024, 0.2671], ["Ba", "4e", 0.2586, 0.6859, 0.0412], ["Ba", "4e", 0.3601, 0.2175, 0.0433], ["Bi", "4e", 0.2657, 0.0538, 0.7505], ["As", "2a", 0, 0, 0], ["N", "2d", 0.5, 0, 0.5]], "relaxed_in": "r²SCAN+rVV10", "starting_structure": "a calculated one from the Alexandria database"}, "ground_state": {"method": "r²SCAN+rVV10", "program": "our DFT code", "energy_above_hull_meV_per_atom": 80, "magnetic_order": "none"}, "notes_on_the_results": {"notes": ["The highest energy at which Ba 5p holds most of the states is −12.95 eV, and the next band begins 1.65 eV above that.", "The remaining notes are on the crystal's structure and ground state.", "Spin–orbit coupling narrows the gap in r²SCAN+rVV10 little, if at all. In our tests on such compounds of Pb, Bi or Po, that gap was typically 20 to 30% narrower than HSE06's, which may itself be too wide."]}, "run_times": {"this_property": ["Our DFT code, r²SCAN+rVV10 single point with density of states, 2 runs (20 atoms, 48 k-points, 245-point k-mesh for the density of states): 92 s to 2.0 min each on 16 vCPUs (AMD EPYC).", "Of these, the runs added for the analysis of the shells (methods run: r²SCAN+rVV10) used 31 vCPU-minutes.", "Of these, the runs added for the analysis of the band edges (methods run: r²SCAN+rVV10) used 25 vCPU-minutes.", "A calculation may also rest on runs that weren't added for it."]}}